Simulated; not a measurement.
{"formula": "CeHf3O8", "space_group": "P1", "property": "a calculation that gave no result", "of": {"calculation": "a search for hops in a learned potential", "settings": {"ion": "O", "by": "interstitial"}}, "method": {"name": "a search for hops in a learned potential, for the crystal as relaxed in r²SCAN", "program": "UPET 0.3.1, and the DFT code"}, "notes": ["The remaining notes are on the crystal's structure and ground state.", "The gap in r²SCAN is typically 20 to 30% too narrow, by our tests.", "With spin–orbit coupling a gap in r²SCAN is usually too narrow, so it needn't be nearer the real one than the gap without."], "structure": {"cell": {"a": 5.154, "b": 5.175, "c": 5.311, "alpha": 91.42, "beta": 90.39, "gamma": 91.58}, "sites": [["Ce", "1a", 0, 0, 0], ["Hf", "1a", 0.0246, 0.5139, 0.4563], ["Hf", "1a", 0.4815, 0.5132, 0.9538], ["Hf", "1a", 0.4838, 0.0194, 0.513], ["O", "1a", 0.2192, 0.2694, 0.705], ["O", "1a", 0.244, 0.7559, 0.74], ["O", "1a", 0.2951, 0.7592, 0.2535], ["O", "1a", 0.2996, 0.2706, 0.2233], ["O", "1a", 0.6626, 0.1782, 0.8456], ["O", "1a", 0.7218, 0.6904, 0.6495], ["O", "1a", 0.8116, 0.6293, 0.1434], ["O", "1a", 0.8166, 0.1615, 0.365]], "relaxed_in": "r²SCAN", "starting_structure": "an ordered model of a disordered alloy, made by putting other elements into a structure from the Materials Project or the Crystallography Open Database and relaxing it with the learned potential PET-OMat"}, "ground_state": {"method": "r²SCAN", "program": "dft", "energy_above_hull_meV_per_atom": 56, "magnetic_order": "none"}, "notes_on_the_results": {"notes": ["No barrier is given for interstitial O, since the search in the learned potential failed to reach the saddle of a hop that may decide the barrier. So DFT had no sound path to calculate. The search ran in the learned potential PET-OMat, in a supercell of 48 atoms that repeats every 8.9 Å, with the crystal's lattice held. The interstitial and its saddles were then relaxed again in a cell of 288 atoms (15.0 Å), whose energies are given. The potential has no notion of charge. The interstitial can rest in several forms. Form A is at (0.71, 0.51, 0.65), with 2 Hf at 2.09 to 2.14 Å and 1 O at 1.48 Å. Form B, which is 0.95 eV higher, is a pair of O atoms 2.42 Å apart that share one O1 site. Form C, which is 0.71 eV higher, is at (0.86, 0.98, 0.43), with 1 Hf at 2.10 Å and 1 O at 1.48 Å. Form D, which is 0.72 eV higher, is at (0.72, 0.71, 0.50), with 2 Hf at 2.08 to 2.19 Å and 1 O at 1.46 Å. Energies are counted from the interstitial's lowest form. The interstitial's lowest hops are one from form A to form C, in which 2 atoms move together, by 2.04 and 0.92 Å, with its saddle at 0.68 eV in the smaller cell; one from form A to form D, in which 2 atoms move together, by 0.92 and 0.82 Å, at 0.72 eV; one from form B to form B, in which 4 atoms move together, by 2.37, 1.55, 1.16 and 0.96 Å, at 1.18 eV (1.98 in the smaller cell); one from form A to form C, in which 2 atoms move together, by 2.42 and 1.05 Å, at 1.45 eV; one from form C to form D, in which 2 atoms move together, by 4.44 and 0.82 Å, at 1.99 eV. A saddle that is given only for the smaller cell couldn't be followed into the larger. Of 80 candidate hops, 13 were followed to a saddle, and 4 of those proved to be several hops in a row. As the potential relaxes them, without DFT, the hops that it followed to a saddle cross the crystal along c at 1.18 eV, which fails a check and may be far off. That figure doesn't count as a value. Halfway along, and roughly relaxed by the potential in the smaller cell, one hop whose saddle wasn't reached lies at 0.88 eV. The search broke down there, so that is no result. Its band had its highest image at 2.08 eV when given up, which is no result either. Every barrier, place, length and energy here, but the perfect crystal's, comes from structures that the learned potential relaxed and DFT didn't. Fixed settings of the search for hops, unless a run says otherwise: BFGS relaxes the defect's forms to 0.015 eV/Å or for 150 steps, whichever comes first. A band starts with 5 to 9 images between its ends, and has springs of 1 eV/Å² and the improved tangent. FIRE moves it to 0.3 eV/Å or for 25 steps, and then, with its top image climbing and looser limits for the others, to 0.04 eV/Å or for 80 steps. A band that passes a resting place is split there. A top image that hasn't settled is then moved on its own, by BFGS. A hop is given up if its ends relax to other places, if over 0.12 eV/Å is left on its top image, or if an atom jumps over 2.2 Å between images. In a larger cell BFGS relaxes each form and saddle to 0.01 eV/Å or for 110 steps, with a saddle kept from moving along its band. Any band still running 120 minutes into the search is stopped, and so is any relaxation at 180 minutes. Within one search, any second potential only recalculates the energies, with no atom moved, and its figures aren't given here."]}, "run_times": {"this_calculation": ["The learned potential PET-OMat, relaxations and nudged elastic bands for an interstitial's hops (49 atoms, at least 13 paths, minima and saddles relaxed again with 289 atoms): 2.0 h on 16 vCPUs (Intel Xeon)."]}}